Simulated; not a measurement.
{"formula": "Ru2TaGe", "space_group": "I4/mmm", "property": "Mössbauer parameters", "of": {"nucleus": "99Ru"}, "method": {"name": "r²SCAN", "program": "dft", "known_error": "In our tests its isomer shifts missed 11 measured ones by 0.06 mm/s on average, of a range of 1.9."}, "notes": ["The parameters are for atoms at rest. Velocities are for the γ ray of 89.4 keV. The coupling is eQVzz, for the excited level's tabulated quadrupole moment Q of +231 mb (Stone, IAEA, INDC(NDS)-0833, 2021).", "The isomer shift is against Ru metal, from the density at the nucleus by a straight line that is fitted to the measured shifts of 11 sites. Four of those are complex ions, which we calculated in salts of our own choice. We haven't compared this nucleus's calculated couplings with measured ones.", "Spin–orbit coupling is left out, which can move the gradients at and beside Ta. In our tests it moved some heavy elements' by next to nothing, and Bi's in Bi₂Se₃ by over half."], "values": {"sites": {"Ru": {"isomer_shift_mm_per_s": -0.4, "quadrupole_coupling_mm_per_s": 0.26, "Vzz_1e21_V_per_m2": 3.4, "asymmetry": 0, "Vzz_axis": "along c"}}}, "structure": {"cell": {"a": 4.149, "c": 6.809}, "sites": [["Ru", "4d", 0, 0.5, 0.25], ["Ta", "2a", 0, 0, 0], ["Ge", "2b", 0, 0, 0.5]], "relaxed_in": "r²SCAN", "starting_structure": "a calculated one from the Open Quantum Materials Database"}, "ground_state": {"method": "r²SCAN", "program": "dft", "energy_above_hull_meV_per_atom": 33, "magnetic_order": "none"}, "notes_on_the_results": {"notes": ["By Löwdin's projections, Ru's d orbitals hold 7.48 electrons, and dxy + dx²−y² − (dxz + dyz)/2 − dz² is −0.09, with z along the axis of Vzz. These counts move charge from anions to cations, so they compare only between sites with like neighbours, and to about 0.03 electron. A positive imbalance makes Vzz more positive, but uneven p orbitals, which aren't counted, often outweigh it."]}, "run_times": {"this_property": ["r²SCAN single point with electric field gradients (4 atoms, 18,000 k-points): 16 s on 16 vCPUs (AMD EPYC).", "r²SCAN single point with electric field gradients (4 atoms, 6,400 k-points): 25 s on 4 vCPUs (AMD EPYC).", "r²SCAN single point (4 atoms, 3,888 k-points): 23 s on 4 vCPUs (AMD EPYC).", "Together these used 7.5 vCPU-minutes."]}}